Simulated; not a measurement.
{"formula": "Ba3MgSi2O8", "space_group": "P-3", "property": "dielectric response", "method": {"name": "r²SCAN perturbation theory, at 0 K", "program": "dft", "known_error": "In our tests against measurements, in r²SCAN, electronic permittivities of main-group and closed-shell compounds were typically 4% too high (65 crystals), and static ones under 20 were 4% off (85, mostly measured at room temperature)."}, "notes": ["The indices and the reflectance, at normal incidence, hold well below the gap and above the vibrations, and the polarisability is by Clausius and Mossotti's relation. A single permittivity is a mean over directions, and the single index and the reflectance follow from the mean electronic permittivity. The principal indices are listed lowest first, and the birefringence is their spread.", "Tensors have x along a and y in the plane of a and b, and a Born tensor is that of the atom at its site's listed position, with a row for each direction of the field. An element's sites are numbered in the structure's order.", "The listed frequencies are harmonic, at Γ and transverse, with each degenerate set given once. Stability away from Γ wasn't calculated.", "The remaining notes are on the crystal's structure and ground state.", "The gap in r²SCAN is typically 20 to 30% too narrow, by our tests."], "caution": "Some of these results are doubtful; see the notes after them.", "structure": {"cell": {"a": 9.727, "c": 7.284}, "sites": [["Ba", "1a", 0, 0, 0], ["Ba", "2d", "1/3", "2/3", 0.0085], ["Ba", "6g", 0.0021, 0.3341, 0.6811], ["Mg", "1b", 0, 0, 0.5], ["Mg", "2d", "1/3", "2/3", 0.5178], ["Si", "6g", 0.0093, 0.3379, 0.2427], ["O", "6g", 0.0013, 0.8254, 0.6756], ["O", "6g", 0.0514, 0.3572, 0.0275], ["O", "6g", 0.1562, 0.6656, 0.701], ["O", "6g", 0.1558, 0.4903, 0.3513]], "relaxed_in": "r²SCAN", "starting_structure": "a calculated one from the Materials Project"}, "values": {"static_permittivity": 19.1, "electronic_permittivity": 3.28, "ionic_permittivity": 15.9, "refractive_index": 1.81, "principal_refractive_indices": [1.804, 1.804, 1.822], "birefringence": 0.018, "reflectance_below_the_gap": 0.083, "electronic_polarisability_Å3_per_formula_unit": 20.5, "static_permittivity_tensor": [[22.1, 0, 0], [0, 22.1, 0], [0, 0, 13.2]], "electronic_permittivity_tensor": [[3.25, 0, 0], [0, 3.25, 0], [0, 0, 3.32]], "born_charges_e": [{"site": "Ba1", "mean": 2.75, "tensor": [[2.68, 0.02, 0], [-0.02, 2.68, 0], [0, 0, 2.9]]}, {"site": "Ba2", "mean": 2.73, "tensor": [[2.7, -0.01, 0], [0.01, 2.7, 0], [0, 0, 2.77]]}, {"site": "Ba3", "mean": 2.76, "tensor": [[2.71, 0, 0.08], [0, 2.71, 0.03], [0.09, 0.01, 2.85]]}, {"site": "Mg1", "mean": 2.3, "tensor": [[2.32, 0.02, 0], [-0.02, 2.32, 0], [0, 0, 2.25]]}, {"site": "Mg2", "mean": 2.3, "tensor": [[2.33, -0.01, 0], [0.01, 2.33, 0], [0, 0, 2.23]]}, {"site": "Si", "mean": 2.88, "tensor": [[2.84, 0.01, -0.12], [0.01, 2.77, -0.06], [-0.09, -0.01, 3.03]]}, {"site": "O1", "mean": -2.06, "tensor": [[-2.03, 0.14, -0.06], [0.15, -2.3, 0.17], [-0.07, 0.19, -1.85]]}, {"site": "O2", "mean": -1.98, "tensor": [[-1.49, -0.09, 0.11], [-0.09, -1.65, 0.07], [0.05, 0.02, -2.81]]}, {"site": "O3", "mean": -2.04, "tensor": [[-2.43, -0.01, 0.1], [-0.02, -1.96, 0.01], [0.12, 0.01, -1.73]]}, {"site": "O4", "mean": -2.07, "tensor": [[-2.0, -0.13, -0.1], [-0.14, -2.2, -0.2], [-0.11, -0.24, -2.01]]}], "infrared_active_frequencies_cm-1": [25, 37, 69, 88, 88, 107, 109, 110, 124, 132, 163, 165, 181, 200, 209, 220, 232, 239, 255, 258, 278, 305, 310, 316, 350, 355, 386, 408, 488, 490, 495, 495, 519, 535, 828, 836, 849, 862, 872, 927, 966, 984], "permittivity_that_each_adds": [0.24, 5.22, 1.84, 0.7, 0.04, 0.0, 0.38, 0.2, 0.0, 1.02, 1.89, 0.36, 1.54, 0.05, 0.0, 0.04, 0.0, 0.0, 0.01, 0.0, 0.0, 0.99, 0.01, 0.4, 0.1, 0.0, 0.02, 0.0, 0.06, 0.11, 0.1, 0.06, 0.0, 0.01, 0.0, 0.01, 0.1, 0.2, 0.0, 0.06, 0.01, 0.09], "other_optical_frequencies_cm-1": [56, 61, 88, 89, 95, 106, 118, 125, 134, 142, 169, 192, 196, 201, 203, 218, 229, 251, 253, 259, 277, 310, 354, 370, 391, 406, 487, 489, 501, 515, 525, 535, 828, 837, 850, 855, 868, 944, 965, 984], "highest_polar_longitudinal_frequency_cm-1": 1044}, "ground_state": {"method": "r²SCAN", "program": "dft", "energy_above_hull_meV_per_atom": 3, "magnetic_order": "none"}, "notes_on_the_results": {"notes": ["Of the 15.9 that the ions add to the mean permittivity, 5.22 comes from the vibration at 37 cm⁻¹ (kinetic energy 83% Ba and 16% O), 1.89 from that at 163 cm⁻¹ (47% O, 34% Ba and 13% Si) and 1.84 from that at 69 cm⁻¹ (70% Ba and 27% O). The lowest vibration that adds 0.1 or more is at 25 cm⁻¹ (88% O), and adds 0.24. The polar vibrations' mean frequency, weighted by what each adds and taken over inverse squares, is 57 cm⁻¹.", "The lowest optical vibration's kinetic energy is 88% O, and the highest one's 58% O and 42% Si.", "The lowest vibration at Γ, at 25 cm⁻¹, is too near zero to tell whether the crystal would distort.", "The structure's symmetry forbids piezoelectricity."]}, "run_times": {"this_property": ["r²SCAN DFPT Γ-point phonons, permittivity and Born charges with their ground state (42 atoms, 18 k-points, further k-points of its own for the field's response): 2.3 min on 16 vCPUs (AMD EPYC)."]}}